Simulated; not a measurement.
{"formula": "LaCmS3", "space_group": "Pnma", "property": "refractive index and optical absorption", "method": {"name": "r²SCAN by independent particles, moved to HSE06's gap, without excitons, local fields, phonons or spin–orbit coupling", "program": "dft", "known_error": "We have no test on magnets, and in our tests on 54 other crystals with direct gaps over 1.2 eV, it missed the refractive index measured below the gap by 3% on average."}, "notes": ["Spin–orbit coupling, which is left out, narrows the band gap by an estimated 0.07 eV, and may move the onsets by as much.", "The onsets share the error of HSE06's gap. We have no test on such magnets, and in our tests on four magnetic dioxides of actinides HSE06 missed the measured gap by 0.3 eV on average.", "The remaining notes are on the crystal's structure and ground state.", "Nearly all the compounds of Cm from which the hull is built are copies of like elements' compounds, so a missing competing phase is likelier than usual.", "The gap in r²SCAN is typically 20 to 30% too narrow, by our tests.", "r²SCAN can choose the wrong magnetic order, or give one to a crystal that really has none."], "caution": "Some of these results are doubtful; see the notes after them.", "structure": {"cell": {"a": 7.527, "b": 4.098, "c": 15.645}, "sites": [["La", "4c", 0.1437, 0.25, 0.2015], ["Cm", "4c", 0.2674, 0.25, 0.9559], ["S", "4c", 0.0126, 0.25, 0.3945], ["S", "4c", 0.1495, 0.25, 0.7829], ["S", "4c", 0.3728, 0.25, 0.5629]], "relaxed_in": "r²SCAN", "starting_structure": "a guess, made by putting other elements into another crystal's structure, with its cell estimated from like compounds, by learned potentials and a fit to DFT's volumes"}, "values": {"refractive_index_at_long_wavelengths": 2.67, "electronic_permittivity": 7.11, "refractive_index_at_589_nm": 2.91, "refractive_index_at_589_nm_by_polarisation": {"along a": 2.89, "along b": 2.91, "along c": 2.94}, "birefringence_at_long_wavelengths": 0.041, "birefringence_at_589_nm": 0.048, "abbe_number": null, "onset_of_direct_absorption_at_1_per_μm_eV": 2.36, "onset_above_band_gap_eV": 0.72, "onset_of_direct_absorption_at_10_per_μm_eV": 3.0, "direct_absorption_at_589_nm_per_μm": 0.77, "efficiency_of_an_ideal_solar_cell_0.5_μm_thick_by_direct_absorption_percent": 12.9}, "ground_state": {"method": "r²SCAN", "program": "dft", "energy_above_hull_meV_per_atom": 0, "magnetic_order": "antiferromagnetic"}, "notes_on_the_results": {"notes": ["Every transition is moved up by 0.42 eV, which makes the least direct gap 1.66 eV, as in HSE06. That is also its band gap, to within 0.02 eV.", "The transition across r²SCAN's least direct gap is forbidden or nearly so: its Kane energy 2|p|²/m is under 0.01 eV. The first transition at that point whose mean Kane energy is 1 eV or more lies 1.43 eV higher.", "Direct absorption that is under 1 per μm, but can still matter in a thick piece, begins at the least direct gap of 1.66 eV.", "Some polarisation reaches 1 per μm at 2.02 eV, and at 2.53 eV all of them do, a spread of 0.52 eV. By axis, it is first reached at 2.44 eV along a, 2.53 eV along b and 2.02 eV along c. In between, the strongest absorption falls back to 1.4 per μm, at 2.20 eV.", "Up to 9 eV, the mean ε₂, smoothed by 0.1 eV, has a peak of 9.6 at 6.5 eV.", "Light of 589 nm lies above the direct gap, so the index there is the real part of a complex one, which we haven't tested and which can change fast with the wavelength. The mean index rises by 0.2224 from 656 to 486 nm, for an Abbe number of 8.6, which doesn't count, since the crystal absorbs at or near those wavelengths.", "Sunlight (AM1.5G) offers 24.4 mA/cm² above the band gap of 1.64 eV, of which a film 500 nm thick on a mirror, with no reflection at its front, absorbs 10.6. With only the radiative loss of a perfect absorber with that gap, a film's efficiency would be 12.9%.", "In a magnet one shift for all transitions is crude, and those within an ion's own shell, which colour many such crystals, are missing. If p, d or f levels of Cm form a band edge, spin–orbit coupling mixes them, which can brighten a weak or forbidden transition, though not one that parity forbids, and can shrink the spread between polarisations. r²SCAN misplaces the f levels of La and Cm, so the transitions from or to them are unreliable.", "The order of its spins splits polarisations that the given structure makes alike, so the spread of the onsets is unsure, and the birefringence may owe something to that order."]}, "run_times": {"this_property": ["HSE06 single point with band energies (40 atoms, 4 k-points, bands at 5 k-points, spin-polarised): 21 min on 32 vCPUs (Intel Xeon).", "PBEsol+U single point (40 atoms, 3 k-points, spin-polarised): 37 s on 4 vCPUs (Intel Xeon).", "HSE06 single point (40 atoms, 4 k-points, spin-polarised): 9.4 min on 32 vCPUs (Intel Xeon).", "r²SCAN single point with independent-particle optics (40 atoms, 48 k-points, 368 empty bands, k·p interpolation between the k-points, spin-polarised): 2.5 h on 32 vCPUs (Intel Xeon).", "r²SCAN single point with independent-particle optics (40 atoms, 48 k-points, 1 k-point for the optics, 250 empty bands, spin-polarised): 4.0 min on 16 vCPUs (Intel Xeon).", "Together these used 98 vCPU-hours."]}}